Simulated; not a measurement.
{"formula": "SrC2O2N2", "space_group": "R3c", "property": "point defect", "of": {"defect": "N vacancy", "site": ["N", "18b", 0.0442, 0.1306, 0.3827]}, "method": {"name": "HSE06 supercell at one k-point, with the atoms held where r²SCAN left them after a search in PBEsol, and corrected for its size", "program": "VASP 6.6.1, with our DFT code for the band gap and the permittivities, and pydefect 0.10.1 for the correction", "known_error": "Seven anion vacancies' levels were 0.5 eV from measured ones on average."}, "notes": ["Only the nearest neighbours are listed, so longer bonds may be left out.", "The remaining notes are on the crystal's structure and ground state.", "The gap in r²SCAN is typically 20 to 30% too narrow, by our tests."], "caution": "Some of these results are doubtful; see the notes after them.", "values": {"host_band_gap_eV": 5.38, "stable_charges": [1, 0, -1], "transition_levels": [{"charges": "+1/0", "above_valence_band_eV": 3.02, "below_conduction_band_eV": 2.36}, {"charges": "0/-1", "above_valence_band_eV": 4.28, "below_conduction_band_eV": 1.1}]}, "structure": {"cell": {"a": 11.914, "c": 12.56}, "sites": [["Sr", "18b", 0.0049, 0.3573, 0], ["C", "18b", 0.1204, 0.022, 0.1416], ["C", "18b", 0.1263, 0.0423, 0.8811], ["O", "18b", 0.141, 0.4278, 0.8132], ["O", "18b", 0.1704, 0.4175, 0.5421], ["N", "18b", 0.023, 0.1247, 0.6405], ["N", "18b", 0.0442, 0.1306, 0.3827]], "relaxed_in": "r²SCAN", "starting_structure": "a measured one from the Crystallography Open Database"}, "ground_state": {"method": "r²SCAN", "program": "our DFT code", "energy_above_hull_meV_per_atom": 0, "magnetic_order": "none"}, "notes_on_the_results": {"notes": ["Charges from +3 to −1 were calculated, in a supercell of 84 atoms whose images lie 10.8 Å apart. There, at one mean-value k-point, away from Γ, VASP relaxed 13 defect structures with PBEsol, and then, with r²SCAN, the best at each charge that the defect held. A relaxation stops, often at its first step in the second functional, once it is predicted to gain under 4 meV more in the first or 8 meV in the second, and that gain is counted. One that runs out of steps may have up to 50 meV left. The size correction (after Kumagai and Oba) uses a static permittivity of 8.8 to 8.9 by axis. Of two sites it is on the one that is lowest at a charge of +3, by 0.14 eV in PBEsol. Its other charges were started only there, and on another site its levels may differ.", "VASP then ran HSE06 on three of the defect's structures and on the perfect cell, with the atoms held. Those are the states that were stable in r²SCAN or might become so, and the hybrid hasn't tested any other charge. The valence-band top is the perfect cell's highest level, moved by r²SCAN's step from its k-point to the true top, and the gap of 5.4 eV is HSE06's by our DFT code.", "As the Fermi level rises through the gap, the defect's charge goes from +1 to 0, then −1. (+1/0) lies 3.02 eV above the valence-band top and 2.36 eV below the conduction-band bottom. (0/−1) lies 4.28 eV above the valence-band top and 1.10 eV below the conduction-band bottom.", "Counting from the valence-band top, the study from r²SCAN's energies, in the same gap, has (+1/0) at 2.93 eV; (0/−1) at 4.25 eV.", "At a charge of +1, one O atom nearby moves 1.4 Å towards the site, and then has 1 C at 1.25 Å. At a charge of 0, with one unpaired electron and 89% of the atoms' spin on three C and three O, one O atom nearby moves 1.4 Å towards the site, and then has 1 C at 1.29 Å. At a charge of −1, one O atom nearby moves 1.2 Å towards the site, and then has 1 C at 1.35 Å, while one other O atom moves 0.6 Å towards the site.", "HSE06 often makes so wide a gap too narrow, by a few tenths of an eV or, in the widest, by over 2 eV, so levels may lie further from one edge or both than is given, and one just inside the true gap may be missed."]}, "run_times": {"this_property": ["Our DFT code, r²SCAN single point (42 atoms, 3×3×3 k-mesh): 23 s on 4 vCPUs (Intel Xeon 6975P-C).", "Our DFT code, HSE06 single point with band energies (42 atoms, 3×3×3 k-mesh, bands at 1 k-point): 2.4 min on 16 vCPUs (AMD EPYC).", "Our DFT code, r²SCAN single point with band energies (42 atoms, 54 k-points, bands at 4 k-points): 15 s on 16 vCPUs (AMD EPYC).", "Our DFT code, r²SCAN DFPT Γ-point phonons, permittivity and Born charges with their ground state (42 atoms, 3×3×3 k-mesh, further k-points of its own for the field's response): 3.0 min on 16 vCPUs (AMD EPYC).", "pydefect, finite-size charge corrections, 14 runs: 2 to 3 s each on 4 vCPUs, summing to 30 s.", "Its runs, timed or not, include those on the perfect crystal, and the semilocal search for the defect's structures."]}}